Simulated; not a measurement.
{"formula": "Cr3Si", "space_group": "Pm-3n", "property": "relaxed structure and ground state", "method": {"name": "MS2", "program": "VASP 6.6.1", "in_general": "The crystal is relaxed with density functional theory in VASP, a plane-wave PAW code, using MS2, a meta-GGA functional, with spin. DFT starts from a learned potential's guess (PET-MAD or PET-OMat) where that lies near the starting structure, and from the starting structure too where the guess goes far. A few collinear magnetic orders are tried wherever a moment survives, and the relaxation keeps the starting symmetry unless such an order lowers it. All this is at 0 K, for perfectly ordered crystals, without zero-point energy, spin–orbit coupling, a Hubbard U or long-range dispersion forces. VASP gives the energies, forces and stresses, and our own optimiser moves the atoms and the cell, with the stress corrected for the finite cutoff. In our tests, runs on one structure settled in states up to 0.17 eV per atom apart, and volumes were up to 8% too small."}, "values": {"volume_Å3_per_atom": 11.21, "density_g_per_cm3": 6.82, "formation_energy_eV_per_atom": -0.135, "band_gap_eV": 0.0, "magnetic_order": "none"}, "structure": {"cell": {"a": 4.476}, "sites": [["Cr", "6c", 0.25, 0, 0.5], ["Si", "2a", 0, 0, 0]], "relaxed_in": "MS2", "starting_structure": "a measured one from the Crystallography Open Database", "before_relaxation": {"space_group": "Pm-3n", "cell": {"a": 4.555}, "sites": [["Cr", "6c", 0.25, 0, 0.5], ["Si", "2a", 0, 0, 0]]}}, "measured": ["Measured at an unlisted temperature: a = 4.555 Å (Arkiv foer Kemi, Mineralogi och Geologi, A 11, 1, 1933; COD 1010032). Cells that old were often given in kX units, and so may be 0.2% too short. The relaxed volume is 5.1% smaller."], "notes_on_the_results": {"notes": ["Relaxed Cr₃Si: space group Pm-3n, 8 atoms in the primitive cell, 11.21 Å³ per atom, 6.82 g/cm³", "Neighbours: Cr has 10 Cr (2 at 2.24 and 8 at 2.74 Å) and 4 Si at 2.50 Å. Si has 12 Cr at 2.50 Å [icosahedron]. The shortest Si–Si distance is 3.88 Å.", "Formation energy: −0.135 eV per atom, from antiferromagnetic bcc Cr (space group Im-3m) and Si (space group Fd-3m).", "Magnetism: no moments.", "No state is clearly lower than this one, of those found from 17 collinear starts. On the structure relaxed from parallel spins, rougher runs with fewer k-points give the states these energies in meV per magnetic atom, by the share of Cr–Cr pairs that are opposed: all at 2.24 Å and 2/3 at 4.48 Å (0.3 μB on only 1/3 of the Cr), −2.9; all at 2.24 Å and 2/3 at 4.48 Å (0.5 μB on only 1/3 of the Cr), −1.1; no moments, 0. With each relaxed and with the full k-points, the lowest of them lies 0.3 meV per magnetic atom below this state, which is too little to count. The atoms that count as magnetic here are 1/3 of the Cr.", "Band gap (MS2): none, so it is a metal. The density of states at the Fermi level, averaged over about 0.1 eV, is 0.65 per eV per atom."]}, "run_times": {"this_calculation": ["VASP, MS2 single point, 17 runs: from 2.4 min (8 atoms, 256 k-points, light settings) to 1.7 h (16 atoms, 128 k-points, spin-polarised, light settings) on 4 vCPUs, summing to 5.0 h.", "VASP, MS2 single point, 6 runs (16 atoms, spin-polarised): from 8.9 min (128 k-points, light settings) to 20 min (250 k-points) on 16 vCPUs (AMD EPYC), summing to 85 min.", "The learned potential PET-OMat, finite-difference Hessian to precondition DFT's relaxation, 5 runs: from 7 s (8 atoms) to 14 s (16 atoms) on 4 vCPUs, summing to 51 s.", "VASP, MS2 relaxation (8 atoms, 256 k-points, 3 steps): 8.8 min on 4 vCPUs (AMD EPYC).", "VASP, MS2 relaxation, 2 runs (16 atoms, 5×5×5 k-mesh, spin-polarised, 7 steps): 74 min to 1.8 h each on 32 vCPUs (AMD EPYC).", "VASP, MS2 relaxation, 2 runs (16 atoms): 14 min (5×5×5 k-mesh, 3 steps) and 1.8 h (175 k-points, spin-polarised, 7 steps) on 16 vCPUs (Intel Xeon).", "VASP, MS2 single point with band energies (8 atoms, 500 k-points, bands at 68 k-points): 8.9 min on 4 vCPUs (AMD EPYC).", "Together these used 174 vCPU-hours."]}}